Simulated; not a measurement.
{"material": "Fm-3m NiSi₂(110) on Fm-3m ScAs(100)", "family": "joints between two conductors", "design": {"substrate": "ScAs", "film": "NiSi2", "fit": 1}, "method": "One abrupt interface between two stoichiometric slabs in vacuum, at 0 K, with the film strained to the substrate. Indices are on the axes of each space group's standard setting. Each crystal was relaxed beforehand in r²SCAN+rVV10 in VASP. The learned potential PET-MAD ranked its faces and endings, and with D3 chose the arrangement, and but for magnetic metals and some other magnets set the film's thinning and inner displacements and each slab's far face, which DFT holds as they are. r²SCAN+rVV10 in our DFT code (PAW, 480 eV, dipole correction) relaxed up to 6 Å on each side of the interface, and the same atoms of each slab alone, for up to three pairs of endings. The values are those of the pair with the highest work of separation less the cost of its two cuts, which is the potential's less what the bare slabs gain in DFT.", "check_against_measurements": {"summary": "The works were compared with published values for 30 pairs. The 6 pairs of solid elements, whose values rest on estimated surface energies, were 0.27 J/m² off (root mean square), but the 24 of a metal on a carbide, nitride or boride, mostly measured as liquid drops and then raised by 28% (the median by which the solid metals' calculated surface energies exceed their liquids' measured surface tensions), were 1.3 J/m² too high on average, and their differences hardly beat predicting none (1.15 against 1.26 J/m²). The work functions of 41 faces, nearly all of elements, were 0.31 eV off, and 0.11 eV too low on average. Works between other compounds, and the distance, are unchecked. About a fifth of the library was added after this comparison: most of its magnets, ordered alloys and semimetals, every crystal of over 24 atoms, and those with Pr, Nd or a noble gas.", "properties": {"work of separation": {"bar": "missed, with an error in a change of 1.18 J/m², against a bar of 0.45 and 1.44 for predicting no change", "least_change_taken_as_resolved": "1.45 J/m²"}, "contact potential": {"bar": "missed, with an error in a change of 0.41 eV, against a bar of 0.30 and 0.82 for predicting no change", "least_change_taken_as_resolved": "0.45 eV"}}}, "warnings": ["Nothing tests whether the two crystals would react, or whether this interface could be grown. Other faces, endings or oxygen contents can give very different values."], "caution": "Some of these results are doubtful; see the notes after them.", "substrate": {"formula": "ScAs", "space_group": "Fm-3m", "lattice_lengths_A": [5.47, 5.47, 5.47], "face": "(100)", "cells_in_the_ending": 1, "outer_planes_before_relaxing": "ScAs, ScAs at 2.7 Å", "bare_work_function_eV": 4.34}, "film": {"formula": "NiSi2", "space_group": "Fm-3m", "lattice_lengths_A": [5.375, 5.375, 5.375], "face": "(110)", "cells_in_the_ending": 1, "outer_planes_before_relaxing": "NiSi₂, NiSi₂ at 1.9 Å", "note": "The lattice lengths are the unstrained crystal's, and the bare levels the strained film's.", "bare_work_function_eV": 4.68}, "fit": "3 cells of NiSi₂(110) on 4 of ScAs(100), with [001] along [001], in 59.8 Å² and 103 atoms; the film is strained by +1.8% and −4.0% in the plane and +0.9% along its normal", "values": {"work_of_separation_J_per_m2": 1.1, "shortest_distance_across_A": 2.5, "contact_potential_eV": 0.34}, "standard_errors": {}, "definitions": {"work_of_separation_J_per_m2": "The energy to part the interface into two relaxed slabs, with the film still strained.", "shortest_distance_across_A": "The shortest distance between an atom of the substrate and one of the film.", "contact_potential_eV": "The film's work function less the substrate's, on the bare faces that join."}, "search": ["the learned potential PET-MAD, with D3's dispersion, relaxed 32 placings, and has a work of separation of 1.30 J/m² for this one", "ScAs ends, before relaxing and in one cell of its face, in ScAs, ScAs at 2.7 Å", "NiSi₂ ends, before relaxing and in one cell of its face, in NiSi₂, NiSi₂ at 1.9 Å"], "other_endings": [], "bonding": "shortest distance across 2.50 Å (Ni–As, the film's atom first); contacts within 1.17 times their covalent radii and 0.7 Å of both atoms' shortest: Ni–As 3.3 per nm² at 2.50 Å, Si–As 1.7 per nm² at 2.50 Å, Ni–Sc 5.0 per nm² at 2.70–3.02 Å, Si–Sc 13.4 per nm² at 2.72–3.20 Å", "structure": {"cell_A": [[3.868, 3.868, 0.0], [-7.736, 7.736, 0.0], [0.0, 0.0, 38.4]], "symbols": "Sc As Sc As Sc As Sc As Sc As Sc As Sc As Sc As Sc As Sc As Sc As Sc As Sc As Sc As Sc As Sc As Sc As Sc As Sc As Sc As Ni Si Si Ni Si Si Ni Si Si Ni Si Si Ni Si Si Ni Si Si Ni Si Si Ni Si Si Ni Si Si Ni Si Si Ni Si Si Ni Si Si Ni Si Si Ni Si Si Ni Si Si Ni Si Si Ni Si Si Ni Si Si Ni Si Si Ni Si Si Ni Si Si", "substrate_atoms": 40, "positions_from_the_learned_potential_A": [[-3.87, 3.87, 6.93], [-1.93, 5.8, 6.75], [-1.93, 5.8, 9.54], [-0.0, 7.74, 9.57], [-3.87, 3.87, 12.28], [-1.93, 5.8, 12.28], [-1.92, 5.8, 15.0], [-3.85, 3.86, 15.02], [-0.05, 7.76, 17.72], [-1.9, 5.76, 17.79], [-3.87, 7.74, 6.93], [-5.8, 5.8, 6.75], [-5.8, 5.8, 9.54], [-3.87, 7.74, 9.57], [-3.87, 7.74, 12.28], [-1.93, 9.67, 12.28], [-5.8, 5.8, 14.96], [-3.87, 7.74, 15.01], [-3.87, 7.73, 17.74], [-1.93, 9.67, 17.6], [-0.0, 0.0, 6.93], [1.94, 1.94, 6.75], [1.93, 1.94, 9.54], [3.87, 3.87, 9.57], [0.0, 0.0, 12.28], [1.93, 1.93, 12.28], [1.93, 1.95, 15.0], [-0.01, 0.02, 15.02], [-3.84, 11.55, 17.72], [1.9, 1.96, 17.79], [-0.0, 3.87, 6.93], [-1.93, 1.94, 6.75], [-1.93, 1.94, 9.54], [-0.0, 3.87, 9.57], [0.0, 3.87, 12.28], [1.93, 5.8, 12.28], [1.93, 5.8, 14.98], [-0.0, 3.87, 15.02], [0.09, 3.96, 17.7], [-1.83, 2.04, 17.82], [-0.94, 5.51, 31.55], [-1.17, 7.85, 31.65], [-3.28, 5.74, 31.65], [-4.16, 4.86, 29.59], [-1.88, 4.56, 29.74], [0.01, 6.45, 29.74], [-0.94, 5.51, 27.78], [-1.24, 7.78, 27.78], [-3.21, 5.82, 27.78], [-4.16, 4.87, 25.88], [-1.88, 4.57, 25.89], [0.0, 6.45, 25.89], [-0.93, 5.49, 23.95], [-1.24, 7.76, 24.01], [-3.2, 5.82, 24.0], [-4.15, 4.86, 22.19], [-1.88, 4.6, 22.0], [-0.03, 6.45, 22.0], [-0.95, 5.55, 20.08], [-1.25, 7.88, 20.22], [-3.3, 5.8, 20.11], [-3.52, 8.09, 31.55], [-3.75, 10.43, 31.65], [-5.86, 8.32, 31.65], [-6.74, 7.44, 29.59], [-4.46, 7.14, 29.74], [-2.57, 9.03, 29.74], [-3.52, 8.09, 27.78], [-3.82, 10.36, 27.78], [-5.79, 8.4, 27.78], [-6.74, 7.44, 25.88], [-4.46, 7.15, 25.89], [-2.57, 9.03, 25.89], [-3.51, 8.09, 24.04], [-3.84, 10.36, 24.01], [-5.79, 8.4, 24.0], [-6.75, 7.45, 22.19], [-4.49, 7.11, 22.16], [-2.56, 9.04, 22.12], [-3.56, 8.04, 20.4], [-3.72, 10.36, 20.23], [-5.8, 8.3, 20.1], [1.64, 2.93, 31.55], [1.41, 5.27, 31.65], [-0.71, 3.16, 31.65], [-1.58, 2.29, 29.59], [0.7, 1.98, 29.74], [2.59, 3.87, 29.74], [1.64, 2.93, 27.78], [1.33, 5.2, 27.78], [-0.63, 3.24, 27.78], [-1.58, 2.29, 25.88], [0.7, 1.99, 25.89], [2.58, 3.87, 25.89], [1.63, 2.94, 23.95], [1.36, 5.22, 23.94], [-0.66, 3.21, 23.95], [-1.59, 2.28, 22.0], [0.74, 1.99, 22.0], [2.59, 3.84, 22.0], [1.69, 2.92, 20.08], [1.35, 5.22, 20.07], [-0.6, 3.27, 20.22]], "relaxed_positions_A": [[-3.87, 3.87, 6.93], [-1.93, 5.8, 6.75], [-1.93, 5.8, 9.54], [-0.0, 7.74, 9.57], [-3.87, 3.87, 12.28], [-1.93, 5.8, 12.28], [-1.9, 5.83, 15.0], [-3.83, 3.88, 15.01], [-0.01, 7.85, 17.73], [-1.83, 5.83, 17.76], [-3.87, 7.74, 6.93], [-5.8, 5.8, 6.75], [-5.8, 5.8, 9.54], [-3.87, 7.74, 9.57], [-3.87, 7.74, 12.28], [-1.93, 9.67, 12.28], [-5.77, 5.83, 14.98], [-3.84, 7.77, 15.01], [-3.8, 7.81, 17.76], [-1.86, 9.75, 17.61], [-0.0, 0.0, 6.93], [1.94, 1.94, 6.75], [1.93, 1.94, 9.54], [3.87, 3.87, 9.57], [0.0, 0.0, 12.28], [1.93, 1.93, 12.28], [1.96, 1.97, 15.0], [0.01, 0.04, 15.01], [-3.75, 11.6, 17.73], [1.96, 2.04, 17.76], [-0.0, 3.87, 6.93], [-1.93, 1.94, 6.75], [-1.93, 1.94, 9.54], [-0.0, 3.87, 9.57], [0.0, 3.87, 12.28], [1.93, 5.8, 12.28], [1.96, 5.83, 14.99], [0.02, 3.89, 15.02], [0.15, 4.02, 17.73], [-1.78, 2.09, 17.88], [-0.99, 5.46, 31.58], [-1.22, 7.81, 31.69], [-3.33, 5.69, 31.69], [-4.21, 4.82, 29.62], [-1.93, 4.52, 29.78], [-0.04, 6.41, 29.78], [-0.98, 5.46, 27.81], [-1.29, 7.73, 27.81], [-3.26, 5.77, 27.82], [-4.21, 4.82, 25.92], [-1.92, 4.52, 25.92], [-0.04, 6.4, 25.92], [-0.97, 5.44, 23.99], [-1.29, 7.72, 24.05], [-3.25, 5.77, 24.04], [-4.21, 4.81, 22.22], [-1.94, 4.56, 22.01], [-0.08, 6.4, 22.02], [-1.01, 5.48, 20.1], [-1.32, 7.83, 20.24], [-3.38, 5.76, 20.17], [-3.57, 8.04, 31.58], [-3.8, 10.39, 31.69], [-5.91, 8.27, 31.69], [-6.79, 7.4, 29.62], [-4.51, 7.1, 29.78], [-2.62, 8.98, 29.78], [-3.56, 8.04, 27.81], [-3.87, 10.31, 27.81], [-5.84, 8.35, 27.82], [-6.79, 7.4, 25.92], [-4.5, 7.1, 25.92], [-2.62, 8.98, 25.92], [-3.56, 8.05, 24.09], [-3.89, 10.32, 24.05], [-5.84, 8.36, 24.04], [-6.8, 7.4, 22.22], [-4.53, 7.07, 22.2], [-2.61, 8.99, 22.18], [-3.59, 8.01, 20.44], [-3.77, 10.29, 20.24], [-5.85, 8.23, 20.17], [1.59, 2.88, 31.58], [1.36, 5.23, 31.69], [-0.75, 3.11, 31.69], [-1.63, 2.24, 29.62], [0.65, 1.94, 29.78], [2.54, 3.83, 29.78], [1.59, 2.88, 27.81], [1.29, 5.16, 27.81], [-0.68, 3.19, 27.82], [-1.63, 2.24, 25.92], [0.65, 1.95, 25.92], [2.54, 3.82, 25.92], [1.57, 2.9, 23.99], [1.31, 5.18, 23.96], [-0.71, 3.16, 23.96], [-1.64, 2.23, 22.01], [0.69, 1.93, 22.01], [2.54, 3.79, 22.02], [1.61, 2.86, 20.1], [1.29, 5.15, 20.11], [-0.68, 3.19, 20.18]], "largest_force_eV_per_A": 0.049}, "notes_on_the_results": {"warnings": ["ScAs has few states at its Fermi level, which its faces, strain or doping can therefore move, and it's calculated without spin–orbit coupling."]}, "run_times": ["structure search with the learned potential PET-MAD and D3 (103 atoms): 115 s on 16 vCPUs (AMD EPYC).", "r²SCAN+rVV10 relaxation of a slab in our DFT code, 3 runs (40 to 103 atoms): 35 to 160 s each on 16 vCPUs (AMD EPYC).", "r²SCAN+rVV10 single point of a slab in our DFT code (103 atoms): 209 s on 60 vCPUs (AMD EPYC).", "r²SCAN+rVV10 single point of a slab in our DFT code, 2 runs (40 to 63 atoms): 162 to 344 s each on 16 vCPUs (AMD EPYC, Intel Xeon)."]}